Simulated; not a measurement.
{"series": "the step X–Y + H₂O → X–OH + H–Y (X and Y are the bond's own atoms), at the bonds of one interface in a stack of SiO₂ on strained Si₀.₇₅Ge₀.₂₅(001), at interface 1, strained Si₀.₇₅Ge₀.₂₅(001) under SiO₂", "what_changes": "the bond", "about": "These values are gathered from the members' own records, and the series may have further members that aren't given here. A pair of members is compared in the methods that have both. The methods disagree on it if two put it in opposite orders, each by more than any stated margin, and it's otherwise too close to tell if one is within that margin. Signs are counted likewise. A percentage is null where the mean size is within the margin. Agreement between methods doesn't show that they're right.", "quantities": [{"quantity": "the barrier from the start, in eV", "methods_and_checks": ["Plane-wave PAW DFT, with waves that fade out about a cutoff of 510 eV and end at 561, the one k-point (¼, ¼, ¼) and 0.01 eV of Gaussian smearing. A learned potential proposed each route, and r²SCAN and HSE06 each relaxed its ends and its elastic band, unless a member's note says otherwise. The other hybrids are single points on HSE06's path, and the other functionals on r²SCAN's. Each member has its own lowest route, so the partner atoms can differ, as well as what the series changes. A route has a start and an end. Each is this route's own local minimum, with the reactants or the products side by side, and their lowest form can lie well under it. Against 10 measured activation energies of H₂'s reaction with dangling bonds and of the H's loss, with zero-point terms, HSE06 was 0.35 eV off on average (16% of their size). That missed our marks, but beat predicting no change between like cases. The others' mean misses were: HISS 0.36 eV (17%), r²SCAN 0.39 eV (18%). At the Si and Ge of a channel, its barriers counted from H₂ in the gas were on average 0.33 eV too low (21%), and its energies to free an H atom 0.48 eV too high (18%). Some of the measured barriers count from H₂ dissolved in the oxide, which could move that first error by 0.1 eV (6%) either way. Those are all in Si, SiGe, SiC or SiO₂, and no other material's, passivant's or step's energy was checked. On SiO₂ on strained Si₀.₇₅Ge₀.₂₅(001): The disorder of so small a cell leaves a built-in field of about 0.5 V/nm in the film, in HSE06, which shifts its levels with depth. The alloy's order has two planes of pure Si and two of half Ge in turn, which a trend with depth will follow. The three planes beside interface 2 have no Ge."], "members": [{"member": "one of the stack's own Si–O bonds, at Si104–O144, 0.6 Å into the Si₀.₇₅Ge₀.₂₅ from interface 1, strained Si₀.₇₅Ge₀.₂₅(001) under SiO₂", "note": "In r²SCAN another route's end, with the products placed otherwise, lies 0.27 eV under this one's, so the barrier from there is that much higher.", "HSE06": 1.58, "HISS": 1.71, "r²SCAN": 1.64, "r²SCAN+rVV10": 1.64, "RPBE": 1.54}, {"member": "one of the stack's own Si–O bonds, at Si131–O190, 0.8 Å into the amorphous SiO₂ from interface 1, strained Si₀.₇₅Ge₀.₂₅(001) under SiO₂", "note": "In HSE06 and r²SCAN the step between the relaxed ends differs from its name, as Si99–O209 also forms.", "HSE06": 2.04, "HISS": 2.18, "r²SCAN": 2.08, "r²SCAN+rVV10": 2.08, "RPBE": 1.96}], "agreement": {"margin": 0.05, "all methods": {"on_each_member's_sign": {"agree": 2, "disagree": 0}, "on_each_pair's_order": {"agree": 1, "disagree": 0}}, "HISS against HSE06": {"on_each_member's_sign": {"agree": 2, "disagree": 0}, "on_each_pair's_order": {"agree": 1, "disagree": 0}, "mean_difference": 0.135, "mean_absolute_difference_as_percent_of_the_mean_size": 7.5, "mean_absolute_difference_in_changes_between_members_as_percent_of_their_mean_size": 2.2}, "r²SCAN against HSE06": {"on_each_member's_sign": {"agree": 2, "disagree": 0}, "on_each_pair's_order": {"agree": 1, "disagree": 0}, "mean_difference": 0.05, "mean_absolute_difference_as_percent_of_the_mean_size": 2.8, "mean_absolute_difference_in_changes_between_members_as_percent_of_their_mean_size": 4.3}, "r²SCAN+rVV10 against HSE06": {"on_each_member's_sign": {"agree": 2, "disagree": 0}, "on_each_pair's_order": {"agree": 1, "disagree": 0}, "mean_difference": 0.05, "mean_absolute_difference_as_percent_of_the_mean_size": 2.8, "mean_absolute_difference_in_changes_between_members_as_percent_of_their_mean_size": 4.3}, "RPBE against HSE06": {"on_each_member's_sign": {"agree": 2, "disagree": 0}, "on_each_pair's_order": {"agree": 1, "disagree": 0}, "mean_difference": -0.06, "mean_absolute_difference_as_percent_of_the_mean_size": 3.3, "mean_absolute_difference_in_changes_between_members_as_percent_of_their_mean_size": 8.7}}}, {"quantity": "the reverse barrier, in eV", "methods_and_checks": ["Plane-wave PAW DFT, with waves that fade out about a cutoff of 510 eV and end at 561, the one k-point (¼, ¼, ¼) and 0.01 eV of Gaussian smearing. A learned potential proposed each route, and r²SCAN and HSE06 each relaxed its ends and its elastic band, unless a member's note says otherwise. The other hybrids are single points on HSE06's path, and the other functionals on r²SCAN's. Each member has its own lowest route, so the partner atoms can differ, as well as what the series changes. A route has a start and an end. Each is this route's own local minimum, with the reactants or the products side by side, and their lowest form can lie well under it. Against 10 measured activation energies of H₂'s reaction with dangling bonds and of the H's loss, with zero-point terms, HSE06 was 0.35 eV off on average (16% of their size). That missed our marks, but beat predicting no change between like cases. The others' mean misses were: HISS 0.36 eV (17%), r²SCAN 0.39 eV (18%). At the Si and Ge of a channel, its barriers counted from H₂ in the gas were on average 0.33 eV too low (21%), and its energies to free an H atom 0.48 eV too high (18%). Some of the measured barriers count from H₂ dissolved in the oxide, which could move that first error by 0.1 eV (6%) either way. Those are all in Si, SiGe, SiC or SiO₂, and no other material's, passivant's or step's energy was checked. On SiO₂ on strained Si₀.₇₅Ge₀.₂₅(001): The disorder of so small a cell leaves a built-in field of about 0.5 V/nm in the film, in HSE06, which shifts its levels with depth. The alloy's order has two planes of pure Si and two of half Ge in turn, which a trend with depth will follow. The three planes beside interface 2 have no Ge."], "members": [{"member": "one of the stack's own Si–O bonds, at Si104–O144, 0.6 Å into the Si₀.₇₅Ge₀.₂₅ from interface 1, strained Si₀.₇₅Ge₀.₂₅(001) under SiO₂", "note": "In r²SCAN another route's end, with the products placed otherwise, lies 0.27 eV under this one's, so the barrier from there is that much higher.", "HSE06": 0.25, "HISS": 0.33, "r²SCAN": 0.21, "r²SCAN+rVV10": 0.21, "RPBE": 0.15}, {"member": "one of the stack's own Si–O bonds, at Si131–O190, 0.8 Å into the amorphous SiO₂ from interface 1, strained Si₀.₇₅Ge₀.₂₅(001) under SiO₂", "note": "In HSE06 and r²SCAN the step between the relaxed ends differs from its name, as Si99–O209 also forms.", "HSE06": 0.5, "HISS": 0.51, "r²SCAN": 0.52, "r²SCAN+rVV10": 0.53, "RPBE": 0.47}], "agreement": {"margin": 0.05, "all methods": {"on_each_member's_sign": {"agree": 2, "disagree": 0}, "on_each_pair's_order": {"agree": 1, "disagree": 0}}, "HISS against HSE06": {"on_each_member's_sign": {"agree": 2, "disagree": 0}, "on_each_pair's_order": {"agree": 1, "disagree": 0}, "mean_difference": 0.045, "mean_absolute_difference_as_percent_of_the_mean_size": 12.0, "mean_absolute_difference_in_changes_between_members_as_percent_of_their_mean_size": 28.0}, "r²SCAN against HSE06": {"on_each_member's_sign": {"agree": 2, "disagree": 0}, "on_each_pair's_order": {"agree": 1, "disagree": 0}, "mean_difference": -0.01, "mean_absolute_difference_as_percent_of_the_mean_size": 8.0, "mean_absolute_difference_in_changes_between_members_as_percent_of_their_mean_size": 24.0}, "r²SCAN+rVV10 against HSE06": {"on_each_member's_sign": {"agree": 2, "disagree": 0}, "on_each_pair's_order": {"agree": 1, "disagree": 0}, "mean_difference": -0.005, "mean_absolute_difference_as_percent_of_the_mean_size": 9.3, "mean_absolute_difference_in_changes_between_members_as_percent_of_their_mean_size": 28.0}, "RPBE against HSE06": {"on_each_member's_sign": {"agree": 2, "disagree": 0}, "on_each_pair's_order": {"agree": 1, "disagree": 0}, "mean_difference": -0.065, "mean_absolute_difference_as_percent_of_the_mean_size": 17.3, "mean_absolute_difference_in_changes_between_members_as_percent_of_their_mean_size": 28.0}}}, {"quantity": "the reaction energy, in eV", "methods_and_checks": ["Plane-wave PAW DFT, with waves that fade out about a cutoff of 510 eV and end at 561, the one k-point (¼, ¼, ¼) and 0.01 eV of Gaussian smearing. A learned potential proposed each route, and r²SCAN and HSE06 each relaxed its ends and its elastic band, unless a member's note says otherwise. The other hybrids are single points on HSE06's path, and the other functionals on r²SCAN's. Each member has its own lowest route, so the partner atoms can differ, as well as what the series changes. A route has a start and an end. Each is this route's own local minimum, with the reactants or the products side by side, and their lowest form can lie well under it. Against 10 measured activation energies of H₂'s reaction with dangling bonds and of the H's loss, with zero-point terms, HSE06 was 0.35 eV off on average (16% of their size). That missed our marks, but beat predicting no change between like cases. The others' mean misses were: HISS 0.36 eV (17%), r²SCAN 0.39 eV (18%). At the Si and Ge of a channel, its barriers counted from H₂ in the gas were on average 0.33 eV too low (21%), and its energies to free an H atom 0.48 eV too high (18%). Some of the measured barriers count from H₂ dissolved in the oxide, which could move that first error by 0.1 eV (6%) either way. Those are all in Si, SiGe, SiC or SiO₂, and no other material's, passivant's or step's energy was checked. On SiO₂ on strained Si₀.₇₅Ge₀.₂₅(001): The disorder of so small a cell leaves a built-in field of about 0.5 V/nm in the film, in HSE06, which shifts its levels with depth. The alloy's order has two planes of pure Si and two of half Ge in turn, which a trend with depth will follow. The three planes beside interface 2 have no Ge."], "members": [{"member": "one of the stack's own Si–O bonds, at Si104–O144, 0.6 Å into the Si₀.₇₅Ge₀.₂₅ from interface 1, strained Si₀.₇₅Ge₀.₂₅(001) under SiO₂", "note": "In r²SCAN another route's end, with the products placed otherwise, lies 0.27 eV under this one's, so the barrier from there is that much higher.", "HSE06": 1.33, "HISS": 1.38, "r²SCAN": 1.43, "r²SCAN+rVV10": 1.44, "RPBE": 1.39}, {"member": "one of the stack's own Si–O bonds, at Si131–O190, 0.8 Å into the amorphous SiO₂ from interface 1, strained Si₀.₇₅Ge₀.₂₅(001) under SiO₂", "note": "In HSE06 and r²SCAN the step between the relaxed ends differs from its name, as Si99–O209 also forms.", "HSE06": 1.54, "HISS": 1.67, "r²SCAN": 1.57, "r²SCAN+rVV10": 1.55, "RPBE": 1.49}], "agreement": {"margin": 0.05, "all methods": {"on_each_member's_sign": {"agree": 2, "disagree": 0}, "on_each_pair's_order": {"agree": 1, "disagree": 0}}, "HISS against HSE06": {"on_each_member's_sign": {"agree": 2, "disagree": 0}, "on_each_pair's_order": {"agree": 1, "disagree": 0}, "mean_difference": 0.09, "mean_absolute_difference_as_percent_of_the_mean_size": 6.3, "mean_absolute_difference_in_changes_between_members_as_percent_of_their_mean_size": 38.1}, "r²SCAN against HSE06": {"on_each_member's_sign": {"agree": 2, "disagree": 0}, "on_each_pair's_order": {"agree": 1, "disagree": 0}, "mean_difference": 0.065, "mean_absolute_difference_as_percent_of_the_mean_size": 4.5, "mean_absolute_difference_in_changes_between_members_as_percent_of_their_mean_size": 33.3}, "r²SCAN+rVV10 against HSE06": {"on_each_member's_sign": {"agree": 2, "disagree": 0}, "on_each_pair's_order": {"agree": 1, "disagree": 0}, "mean_difference": 0.06, "mean_absolute_difference_as_percent_of_the_mean_size": 4.2, "mean_absolute_difference_in_changes_between_members_as_percent_of_their_mean_size": 47.6}, "RPBE against HSE06": {"on_each_member's_sign": {"agree": 2, "disagree": 0}, "on_each_pair's_order": {"agree": 1, "disagree": 0}, "mean_difference": 0.005, "mean_absolute_difference_as_percent_of_the_mean_size": 3.8, "mean_absolute_difference_in_changes_between_members_as_percent_of_their_mean_size": 52.4}}}, {"quantity": "the top's height over the separated reactants, with the site neutral, any molecule in the gas and any carrier at the band edge of Si₀.₇₅Ge₀.₂₅, in eV", "methods_and_checks": ["Plane-wave PAW DFT, with waves that fade out about a cutoff of 510 eV and end at 561, the one k-point (¼, ¼, ¼) and 0.01 eV of Gaussian smearing. A learned potential proposed each route, and r²SCAN and HSE06 each relaxed its ends and its elastic band, unless a member's note says otherwise. The other hybrids are single points on HSE06's path, and the other functionals on r²SCAN's. Each member has its own lowest route, so the partner atoms can differ, as well as what the series changes. A route has a start and an end. Each is this route's own local minimum, with the reactants or the products side by side, and their lowest form can lie well under it. Against 10 measured activation energies of H₂'s reaction with dangling bonds and of the H's loss, with zero-point terms, HSE06 was 0.35 eV off on average (16% of their size). That missed our marks, but beat predicting no change between like cases. The others' mean misses were: HISS 0.36 eV (17%), r²SCAN 0.39 eV (18%). At the Si and Ge of a channel, its barriers counted from H₂ in the gas were on average 0.33 eV too low (21%), and its energies to free an H atom 0.48 eV too high (18%). Some of the measured barriers count from H₂ dissolved in the oxide, which could move that first error by 0.1 eV (6%) either way. Those are all in Si, SiGe, SiC or SiO₂, and no other material's, passivant's or step's energy was checked. On SiO₂ on strained Si₀.₇₅Ge₀.₂₅(001): The disorder of so small a cell leaves a built-in field of about 0.5 V/nm in the film, in HSE06, which shifts its levels with depth. The alloy's order has two planes of pure Si and two of half Ge in turn, which a trend with depth will follow. The three planes beside interface 2 have no Ge."], "members": [{"member": "one of the stack's own Si–O bonds, at Si104–O144, 0.6 Å into the Si₀.₇₅Ge₀.₂₅ from interface 1, strained Si₀.₇₅Ge₀.₂₅(001) under SiO₂", "note": "In r²SCAN another route's end, with the products placed otherwise, lies 0.27 eV under this one's, so the barrier from there is that much higher.", "HSE06": 1.79, "HISS": 1.84, "r²SCAN": 1.57, "r²SCAN+rVV10": 1.35, "RPBE": 2.25}, {"member": "one of the stack's own Si–O bonds, at Si131–O190, 0.8 Å into the amorphous SiO₂ from interface 1, strained Si₀.₇₅Ge₀.₂₅(001) under SiO₂", "note": "In HSE06 and r²SCAN the step between the relaxed ends differs from its name, as Si99–O209 also forms.", "HSE06": 2.06, "HISS": 2.1, "r²SCAN": 1.87, "r²SCAN+rVV10": 1.67, "RPBE": 2.45}], "agreement": {"margin": 0.05, "all methods": {"on_each_member's_sign": {"agree": 2, "disagree": 0}, "on_each_pair's_order": {"agree": 1, "disagree": 0}}, "HISS against HSE06": {"on_each_member's_sign": {"agree": 2, "disagree": 0}, "on_each_pair's_order": {"agree": 1, "disagree": 0}, "mean_difference": 0.045, "mean_absolute_difference_as_percent_of_the_mean_size": 2.3, "mean_absolute_difference_in_changes_between_members_as_percent_of_their_mean_size": 3.7}, "r²SCAN against HSE06": {"on_each_member's_sign": {"agree": 2, "disagree": 0}, "on_each_pair's_order": {"agree": 1, "disagree": 0}, "mean_difference": -0.205, "mean_absolute_difference_as_percent_of_the_mean_size": 10.6, "mean_absolute_difference_in_changes_between_members_as_percent_of_their_mean_size": 11.1}, "r²SCAN+rVV10 against HSE06": {"on_each_member's_sign": {"agree": 2, "disagree": 0}, "on_each_pair's_order": {"agree": 1, "disagree": 0}, "mean_difference": -0.415, "mean_absolute_difference_as_percent_of_the_mean_size": 21.6, "mean_absolute_difference_in_changes_between_members_as_percent_of_their_mean_size": 18.5}, "RPBE against HSE06": {"on_each_member's_sign": {"agree": 2, "disagree": 0}, "on_each_pair's_order": {"agree": 1, "disagree": 0}, "mean_difference": 0.425, "mean_absolute_difference_as_percent_of_the_mean_size": 22.1, "mean_absolute_difference_in_changes_between_members_as_percent_of_their_mean_size": 25.9}}}]}